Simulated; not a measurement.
{"formula": "InWO4F", "space_group": "C2/m", "property": "relaxed structure and formation energy", "method": {"name": "r²SCAN", "program": "dft", "known_error": "On oxides and halides in our tests, it missed measured formation enthalpies by 0.07 eV per atom and volumes by 1% on average. Its competing phases and elements may have used any of our builds. Put on one zero, their energies agreed within 0.13 meV per atom in nine of ten, but about one magnetic run in fifty ended in another state."}, "notes": ["The values with spin–orbit coupling rest on a further run, with no atom moved. All the others leave it out.", "The hull is built from a list of measured and predicted phases of these elements, in the same method. Most of those were relaxed by a learned potential and then loosely by DFT, which in a few left the potential's cell as it was.", "In our tests the cohesive energies of 22 transition metals missed by 0.4 eV per atom on average, and a compound carries its elements' errors in proportion.", "A label such as O1 counts that element's sites, in the structure's order.", "Our list of phases has no other structure of this formula, so none was compared.", "In a wide-gap oxide of Ti, V, Nb, Ta, Mo or W, the gap in r²SCAN is typically 0 to 15% below the measured edge of absorption, by our tests."], "values": {"formation_energy_eV_per_atom": -2.28, "energy_above_hull_meV_per_atom": 29, "cohesive_energy_eV_per_atom": 5.51, "band_gap_eV": 5.03, "gap_is_direct": true, "least_direct_gap_eV": 5.03, "density_g_per_cm3": 5.27, "volume_Å3_per_atom": 17.18, "magnetic_order": "none", "formation_energy_with_spin_orbit_eV_per_atom": -2.271, "band_gap_with_spin_orbit_eV": 5.01, "least_direct_gap_with_spin_orbit_eV": 5.01, "dimensions_of_bonding": 3, "is_polar": false, "nearest_neighbours_Å": {"W–O": 1.77, "In–F": 2.1}, "neighbours": {"In": "2 F at 2.10 and 2.12 Å and 4 O (1 at 2.11, 2 at 2.12 and 1 at 2.14 Å) [InF₂O₄ octahedron, angles 76 to 98°]", "W": "4 O (3 at 1.77 and 1 at 1.78 Å) [WO₄ tetrahedron]", "O1": "1 W at 1.78 Å and 1 In at 2.14 Å (W–O–In 152°)", "O2": "1 W at 1.77 Å and 1 In at 2.11 Å (W–O–In 174°)", "O3": "1 W at 1.77 Å and 1 In at 2.12 Å (W–O–In 146°)", "F": "2 In at 2.10 and 2.12 Å (104° apart)"}, "shortest_distances_of_other_pairs_Å": {"In–In": 3.33, "In–W": 3.73}, "lowest_mixture_of_other_formulas": [{"formula": "WO3", "space_group": "Pbcn", "share_of_atoms": 0.571, "formation_energy_eV_per_atom": -2.313, "structure_is_from": "the Materials Project"}, {"formula": "InOF", "space_group": "Fddd", "share_of_atoms": 0.429, "formation_energy_eV_per_atom": -2.304, "structure_is_from": "the Materials Project"}], "energy_above_that_mixture_meV_per_atom": 29}, "structure": {"cell": {"a": 9.167, "b": 7.122, "c": 8.353, "beta": 118.08}, "sites": [["In", "4i", 0.1784, 0, 0.1911], ["W", "4i", 0.3625, 0, 0.7041], ["O", "4i", 0.2254, 0, 0.4672], ["O", "4i", 0.4315, 0, 0.2611], ["O", "8j", 0.1724, 0.2976, 0.1953], ["F", "4i", 0.0816, 0, 0.9074]], "relaxed_in": "r²SCAN", "before_relaxation": {"source": "a calculated one from the Alexandria database", "space_group": "C2/m", "cell": {"a": 9.322, "b": 7.232, "c": 8.787, "beta": 119.54}, "sites": [["In", "4i", 0.1745, 0, 0.1966], ["W", "4i", 0.3635, 0, 0.6957], ["O", "4i", 0.2185, 0, 0.4624], ["O", "4i", 0.4297, 0, 0.2719], ["O", "8j", 0.1698, 0.2963, 0.2059], ["F", "4i", 0.0903, 0, 0.922]]}}, "notes_on_the_results": {"notes": ["DFT reaches this structure both by itself and after a learned potential has taken the relaxation's first steps. No distortion of lower symmetry was looked for, except any that an order of spins or orbitals brings, so the crystal may be unstable against one.", "Through its 4 O and 2 F, In shares an edge with 1 In, and corners with 4 W. Through its 4 O, W shares corners with 4 In.", "The formation energy is relative to tetragonal In, bcc W, O₂ molecules and F₂ molecules.", "No moments survive from a start with parallel spins.", "The band gap is direct, at the zone-boundary point k = (0, 0, 0.5). The valence bands are as high at Γ, to within 0.01 eV. Here k is in the reciprocal axes of the conventional cell."]}, "run_times": {"relaxation_and_ground_state": ["The learned potential PET-MAD, first guess at the structure, which DFT may not use (14 atoms): 12 s on 4 vCPUs (AMD EPYC).", "r²SCAN single point, 3 runs (14 atoms): from 8 s (32 k-points) to 15 s (45 k-points, spin-polarised) on 4 vCPUs (AMD EPYC), summing to 37 s.", "r²SCAN single point (14 atoms, 189 k-points): 8 s on 16 vCPUs (AMD EPYC).", "r²SCAN relaxation (14 atoms, 45 k-points, 7 steps): 8 s on 16 vCPUs (AMD EPYC).", "r²SCAN relaxation (14 atoms, 32 k-points, 8 steps): 24 s on 4 vCPUs (AMD EPYC).", "r²SCAN single point with band energies (14 atoms, 45 k-points, bands at 107 k-points): 8 s on 16 vCPUs (AMD EPYC).", "r²SCAN single point with band energies (14 atoms, 45 k-points, bands at 23 k-points): 14 s on 4 vCPUs (AMD EPYC).", "r²SCAN+SOC single point with band energies (14 atoms, 32 k-points, bands at 11 k-points): 8 s on 16 vCPUs (AMD EPYC).", "Together these used 14 vCPU-minutes."]}}